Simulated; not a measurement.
{"formula": "CaAl2S4", "space_group": "Fddd", "property": "elastic stiffness", "method": {"name": "r²SCAN, from the stresses under strains of about 1% with the atoms relaxed, at 0 K", "program": "dft", "known_error": "In our tests of r²SCAN on semiconductors and insulators without moments, the bulk modulus was typically 6% from the measured one (167 crystals), and the shear modulus 4%, mostly too high (57)."}, "notes": ["The constants are the independent ones, in Voigt's notation, with x along a and y in the plane of a and b.", "The first three moduli are a polycrystal's, as Hill's means of Reuss's and Voigt's bounds, and they give the sound speeds and the Debye temperature. The hydrostatic bulk modulus is a single crystal's, in the limit of zero pressure. The minimum conductivity is Cahill's estimate of what vibrations alone would carry in the same solid fully disordered, at high temperature, and isn't the crystal's.", "An elastically stable crystal can still have unstable vibrations.", "The remaining notes are on the crystal's structure and ground state.", "The gap in r²SCAN is typically 20 to 30% too narrow, by our tests."], "structure": {"origin_choice": 2, "cell": {"a": 12.084, "b": 20.072, "c": 20.233}, "sites": [["Ca", "8a", 0.125, 0.125, 0.125], ["Ca", "8b", 0.125, 0.125, 0.625], ["Ca", "16g", 0.125, 0.125, 0.3731], ["Al", "32h", 0.0841, 0.3038, 0.2499], ["Al", "32h", 0.1228, 0.2615, 0.7505], ["S", "32h", 0.001, 0.0002, 0.9155], ["S", "32h", 0.0011, 0.2503, 0.6661], ["S", "32h", 0.004, 0.3445, 0.4988], ["S", "32h", 0.0146, 0.079, 0.7509]], "relaxed_in": "r²SCAN", "starting_structure": "a calculated one from the Materials Project"}, "values": {"bulk_modulus_GPa": 47.6, "shear_modulus_GPa": 26.9, "young_modulus_GPa": 67.9, "poisson_ratio": 0.26, "elastically_stable": true, "elastic_constants_GPa": {"C11": 130, "C12": 24.0, "C13": 24.0, "C22": 94.3, "C23": 25.0, "C33": 70.0, "C44": 14.0, "C55": 25.1, "C66": 32.2}, "density_g_per_cm3": 2.41, "hydrostatic_bulk_modulus_GPa": 46.3, "bulk_modulus_bounds_GPa": [46.3, 48.9], "shear_modulus_bounds_GPa": [24.7, 29.0], "universal_anisotropy_index": 0.92, "bulk_over_shear_modulus": 1.77, "young_moduli_along_x_y_z_GPa": [119, 83.4, 60.9], "linear_compressibilities_along_x_y_z_per_TPa": [4.55, 6.71, 10.3], "longitudinal_sound_speed_km_per_s": 5.89, "transverse_sound_speed_km_per_s": 3.34, "mean_sound_speed_km_per_s": 3.72, "debye_temperature_K": 395, "minimum_lattice_thermal_conductivity_W_per_m_K": 0.89}, "ground_state": {"method": "r²SCAN", "program": "dft", "energy_above_hull_meV_per_atom": 0, "magnetic_order": "none"}, "run_times": {"this_property": ["r²SCAN relaxation in a fixed cell for the elastic constants, 7 runs (56 atoms, 16 k-points): from 32 s (3 steps) to 63 s (5 steps) on 16 vCPUs (AMD EPYC), summing to 5.9 min."]}}